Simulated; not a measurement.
{"step": "CHCHCCHCH* → CHCHCCH* + CH*", "face": "Mo(110)", "about": "Part of a network of reactions for the thermal atomic layer deposition of Mo on itself. The slab was cut from the crystal at rev-vdW-DF2's lattice (a = 3.149 Å), and is 6.7 Å thick, with its lowest 50% of atoms held. In rev-vdW-DF2's tests of this slab with Cl, CO and an adatom, a finer k-mesh than the energies' moved an energy of adsorption by up to 0.03 eV (1.5%), a wider cell (where the site was the same) by 0.02 eV (0.8%), and more held layers by 0.02 eV (0.9%), where the percentages are of those energies' mean size. ", "method": "Plane-wave PAW DFT in our DFT code. rev-vdW-DF2 made the structures and vibrations, from starts that learned potentials proposed, and r²SCAN+rVV10, optB88-vdW and RPBE are single points on those structures. optB88-vdW is close kin to rev-vdW-DF2, so their agreement shows little, and RPBE has no dispersion, so it binds large fragments too weakly. A star marks what is adsorbed. Each fragment is alone in its cell on a clean face, where a film that grows is crowded and rough. Energies are electronic, with no zero-point energy unless they say so. The slab is Mo64, with its lowest 32 atoms held, in a cell of 1.12 nm² by 22.5 Å, with a dipole correction. Its k-mesh is 2×2 shifted for structures and 3×3 for energies, which are extrapolated from a Gaussian smearing of 0.2 eV. Each energy had a search for lower electronic states. rev-vdW-DF2's also tested for a magnet, and the other methods have spin only where it found one. Wavenumbers are with the slab held still, so by the reduced mass the stretch of a bond to one of its atoms is too low, by up to about half where that atom is much the lighter. Reactants and products are each at their lowest found, and apart, from runs that aren't among those timed here. Atoms count as bonded within 1.22 times the sum of their covalent radii plus 0.1 Å, and hollows of different stacking aren't told apart.", "search": "The learned potential PET-MAD began 18 scans and 40 guesses with the bonds half made, and refined the lowest, which it also tried at 24 other places. Another learned potential climbed from 32 copies of the lowest tops. DFT tried 2 of the lowest paths, and a lower one may exist. Moves between sites and conformers are taken to be faster than the step. One calculator jumped between all these structures, which is the likely cause of any warning on its trajectory's energy.", "known_errors": ["Against 15 barriers of small molecules on Ru, Rh, Ir and NiAl, derived from measurements (three are those of functionals that match molecular beams, one of them RPBE), the mean absolute error was 0.41 eV (46% of the mean size) in rev-vdW-DF2, 0.50 (55%) in r²SCAN+rVV10, 0.35 (39%) in optB88-vdW and 0.16 (18%) in RPBE. On average rev-vdW-DF2 put the 7 from the gas 0.56 eV (77%) too low, the 5 splittings on the surface 0.29 eV (31%) too low and the 3 recombinations 0.28 eV (22%) too high. In rev-vdW-DF2, 29 differences between them of over 0.2 eV (0.87 on average) were 58% off, and 86% had the right sign. So rev-vdW-DF2 missed our pass mark (0.2 eV and 25%, with differences under 50% off and 85% right in sign). RPBE met it. Trends between faces are barely tested. No measured case had a halogen, a precursor or a large ligand, or was on Mo or a silicide.", "A random 162 steps were searched again on PET-MAD alone, about three times as hard and from another seed. In rev-vdW-DF2 its top was over 0.1 eV lower (about 14% of a typical barrier) in 24, and that much higher in 11. Only 10 of the lower ones were converged saddles that lead to the products, and those were at most 0.5 eV lower.", "As a test of the program alone, VASP made r²SCAN+rVV10 single points on the same structures for 1099 steps of smaller fragments without spin. Its barriers differed from our DFT code's by a mean 0.004 eV (0.6% of their mean size), and by at most 0.03."], "outcome": "The top is a saddle that was converged on DFT's forces, with a negative curvature along its mode. DFT relaxations from its two sides gave the structures before and after it. Those could stop at 0.05 eV/Å, so either may be a shelf and no true minimum.", "top_above_the_reactants_eV": {"rev-vdW-DF2": 0.56, "r²SCAN+rVV10": 0.51, "optB88-vdW": 0.67, "RPBE": 0.61, "range": "0.16 eV, 27% of their mean size (0.16 eV without RPBE)"}, "reaction_energy_eV": {"rev-vdW-DF2": -0.7, "r²SCAN+rVV10": -0.83, "optB88-vdW": -0.64, "RPBE": -0.72, "range": "0.19 eV, 26% of their mean size (0.19 eV without RPBE)", "signs": "agree"}, "rates": {"about": "By transition-state theory, at kT/h over the highest in free energy of the top and the two sides, with no tunnelling, diffusion or count of equivalent paths. Where two fragments meet, a constant is per site, and is to be multiplied by both coverages. The adsorbate's atoms vibrate harmonically on a rigid slab, with imaginary modes and those under 50 cm⁻¹ raised to that, which understates the entropy of what is loosely bound.", "°C": [200, 300, 400], "forward": {"rev-vdW-DF2_zero_point_change_to_the_top_eV": -0.08, "rev-vdW-DF2_prefactor_over_the_top_at_300_°C_per_s": "8.1e+12", "log10_rate_constant_per_s": {"rev-vdW-DF2": [7.8, 8.7, 9.4], "r²SCAN+rVV10": [8.3, 9.1, 9.8], "optB88-vdW": [6.6, 7.7, 8.6], "RPBE": [7.2, 8.2, 9.0], "range": [1.7, 1.4, 1.2], "range_without_RPBE": [1.7, 1.4, 1.2]}}, "backward": {"rev-vdW-DF2_zero_point_change_to_the_top_eV": 0.0, "rev-vdW-DF2_prefactor_over_the_top_at_300_°C_per_s": "5.5e+12", "log10_rate_constant_per_s": {"rev-vdW-DF2": [-0.6, 1.8, 3.4], "r²SCAN+rVV10": [-1.5, 1.0, 2.7], "optB88-vdW": [-1.2, 1.2, 2.9], "RPBE": [-1.4, 1.1, 2.8], "range": [0.9, 0.8, 0.7], "range_without_RPBE": [0.9, 0.8, 0.7]}}}, "in_rev-vdW-DF2": {"apart": {"CHCHCCHCH*": "C to 3 Mo (×3); C to 1 Mo (×2)", "CH*": "C to 4 Mo", "CHCHCCH*": "C to 3 Mo (×3); C to 1 Mo"}, "along_the_path": {"before": {"eV_against_the_top_on_the_structures_mesh": -0.31, "parting_C6–C8_Å": 1.51, "bonded": "C to 3 Mo (×5)"}, "top": {"eV_against_the_top_on_the_structures_mesh": 0.0, "parting_C6–C8_Å": 1.9, "bonded": "C to 3 Mo (×5)"}, "after": {"eV_against_the_top_on_the_structures_mesh": -0.64, "parting_C6–C8_Å": 2.7, "bonded": "C to 3 Mo (×3); C to 2 Mo; C to 4 Mo"}}, "at_the_top": {"bonds_to_the_slab_Å": {"C1–Mo(s)": [2.21, 2.21, 2.3], "C3–Mo(s)": [2.39, 2.59, 2.62], "C5–Mo(s)": [2.13, 2.23, 2.23], "C6–Mo(s)": [2.27, 2.3, 2.42], "C8–Mo(s)": [2.14, 2.15, 2.29]}, "own_bonds_Å": {"C1–H2": 1.11, "C1–C3": 1.49, "C3–H4": 1.1, "C3–C5": 1.47, "C5–C6": 1.48, "C6–H7": 1.1, "C6–C8": 1.9, "C8–H9": 1.1}, "bader_charge_e": -2.51, "bader_charges_e": {"C1": -0.71, "H2": 0.05, "C3": -0.17, "H4": 0.05, "C5": -0.62, "C6": -0.4, "H7": 0.06, "C8": -0.82, "H9": 0.06}, "work_function_eV": {"clean": 4.84, "with_it": 4.34}, "d_band_centre_of_the_bonded_atoms_when_clean_eV": -0.21, "largest_move_of_a_slab_atom_Å": 0.21, "wavenumbers_cm-1": "374i 237 262 290 307 337 376 448 453 501 520 534 638 686 764 830 860 916 1004 1030 1118 1134 1240 2897 2961 2983 3000", "structure_Å": "C1 0.00 0.00 1.55; H2 0.51 -0.49 2.40; C3 -1.08 0.94 1.95; H4 -1.62 0.73 2.89; C5 -1.04 2.33 1.49; C6 -2.12 3.32 1.72; H7 -2.28 3.64 2.76; C8 -3.90 2.78 1.39; H9 -4.23 2.75 2.44; Mo(s) -1.42 -0.89 0.10; Mo(s) 0.51 1.65 0.04; Mo(s) 1.33 -0.92 0.04; Mo(s) -2.46 1.55 0.10; Mo(s) -0.61 4.07 0.15; Mo(s) -3.29 4.34 0.06; Mo(s) -5.11 1.62 0.04"}}, "run_times": ["a search for a fragment's poses with the learned potential PET-MAD (73 atoms): 310 s on 16 vCPUs (AMD EPYC).", "a search for a step's saddles with the learned potential PET-MAD (73 atoms): 380 s on 16 vCPUs (AMD EPYC).", "rev-vdW-DF2 search for a saddle and its ends in our DFT code, with the learned potential PET-MAD choosing the steps (73 atoms): 398 s on 16 vCPUs (AMD EPYC).", "rev-vdW-DF2 relaxation of a slab in our DFT code (64 atoms): 29 s on 16 vCPUs (AMD EPYC).", "rev-vdW-DF2 single point on a slab in our DFT code, with a search for lower electronic states, 3 runs (64 to 73 atoms): 19 to 361 s each on 16 vCPUs (AMD EPYC).", "r²SCAN+rVV10 single point on a slab in our DFT code, with a search for lower electronic states, 2 runs (64 to 73 atoms): 123 to 126 s each on 16 vCPUs (AMD EPYC).", "optB88-vdW single point on a slab in our DFT code, with a search for lower electronic states, 2 runs (64 to 73 atoms): 37 to 50 s each on 16 vCPUs (AMD EPYC).", "RPBE single point on a slab in our DFT code, with a search for lower electronic states, 2 runs (64 to 73 atoms): 32 to 52 s each on 16 vCPUs (AMD EPYC).", "searches for saddles and their ends with a learned potential, and not DFT (73 atoms): 17 s on one shared H100.", "rev-vdW-DF2 force constants of an adsorbate by finite differences in our DFT code, 2 runs (73 atoms): 297 to 351 s each on 16 vCPUs (AMD EPYC)."]}